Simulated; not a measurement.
{"formula": "Sc5Rh6Al", "space_group": "Immm", "property": "optical response and colour of a metal", "method": {"name": "r²SCAN", "program": "dft", "known_error": "In our tests on 21 metals, its reflectance near 633 nm missed the measured one by 4 percentage points in the median, but by 19 to 28 in copper, TiN and AuAl₂, and in an earlier test by 38 in VN."}, "notes": ["The spectrum is that of independent particles, without local fields or spin–orbit coupling. The free electrons' damping isn't calculated, but taken as 0.1 eV. The transitions between bands are smeared by 0.1 eV, and their lifetimes, which would smooth peaks and dips, are left out.", "A reflectance is a flat surface's at normal incidence, and the colour is that of its mirror reflection in daylight. They and ε are means over polarisations. The film is free-standing and has that mean ε, and the sunlight is AM1.5G. The sphere is far smaller than the wavelength, and a value for a range is a mean over photon energy. The dip is the lowest clear local minimum from 390 to 750 nm, and its place is only rough.", "The lowest plasmon is taken as the first energy at which ε₁ rises through zero with an ε₂ under 2, or under 5 if that zero is sharp. The strongest peak of energy loss can lie far higher. Over 8 eV ε₁ often grazes zero, so the plasmon can be many eV wide, and another zero could have counted. Its energy hasn't been tested against measurement."], "structure": {"cell": {"a": 4.478, "b": 6.362, "c": 13.429}, "sites": [["Sc", "2a", 0, 0, 0], ["Sc", "4i", 0, 0, 0.339], ["Sc", "4j", 0.5, 0, 0.1683], ["Rh", "4h", 0, 0.2467, 0.5], ["Rh", "8l", 0, 0.2528, 0.1643], ["Al", "2d", 0.5, 0, 0.5]], "relaxed_in": "r²SCAN", "starting_structure": "a calculated one from the Alexandria database"}, "values": {"unscreened_plasma_energy_of_free_electrons_eV": 3.38, "least_unscreened_plasma_energy_over_polarisations_eV": 3.26, "polarisation_of_plasmon_and_onset": "none, as they are those of the mean ε", "lowest_plasmon_eV": 12.33, "interband_onset_eV": null, "reflectance_percent": {"450 nm": 32, "550 nm": 44, "633 nm": 55, "650 nm": 57}, "permittivity_at_633_nm": {"ε1": -4.9, "ε2": 12}, "dip_in_reflectance": {"wavelength_nm": 430, "reflectance_percent": 31}, "interband_ε2": {"0.5 eV": 101, "0.75 eV": 62, "1 eV": 50, "1.25 eV": 31, "1.5 eV": 20, "2 eV": 11, "3 eV": 7.7, "5 eV": 15}, "plasmonic_quality_−ε1/ε2_at_633_nm": 0.41, "colour_CIELAB": {"L*": 73, "a*": 5, "b*": 15, "C*": 16}, "sunlight_absorbed_by_an_opaque_piece_percent": 42, "daylight_through_a_10_nm_film_percent": 41, "width_of_hyperbolic_range_eV": 0.0, "absorption_of_a_small_sphere_in_water_um2_per_um3": {"400 to 700 nm": 21, "700 to 1350 nm": 5.3}, "mean_interband_ε2_from_800_to_2500_nm": 49}, "ground_state": {"method": "r²SCAN", "program": "dft", "energy_above_hull_meV_per_atom": 18, "magnetic_order": "none"}, "notes_on_the_results": {"notes": ["The free electrons' plasma energy is 3.38 eV (3.3 along a, 3.6 along b and 3.3 along c). The mean ε₁ first rises through zero at 2.36 eV, but with an ε₂ of 8.7 that is too damped to count as a plasmon. The lowest zero that is sharp, or has little loss, is the plasmon at 12.33 eV.", "Up to 8 eV, the mean ε₂ of the transitions between bands has a local peak of 20 at 4.5 eV. It is already over 1 at 0.3 eV, the lowest energy that is looked at, so no onset is given. A clear window, in which it stays under 1 just above the plasmon, is looked for only where the plasmon lies under 5 eV.", "At 633 nm, depending on the polarisation, it reflects 56% along a, 54% along b and 55% along c, a contrast of 2 points.", "Between 0.5 and 5 eV, a small sphere of it in water absorbs with its most prominent peak at 2.28 eV, where its cross-section for each volume is 25 μm² per μm³ and ε is −1.6 + 8.9i for the polarisation that absorbs most. By 5 eV that cross-section has risen further, to 35. The sphere's plasmon needs ε₁ near −3.5 and a small ε₂.", "From 0.3 eV, the lowest energy that is looked at, to 0.46 eV, ε₁ is negative for one polarisation and positive for another, and that is the widest of several such stretches. But to count as hyperbolic it has to be larger in size than ε₂ in both, and no such range is 0.05 eV wide. Within that stretch it comes nearest at 0.36 eV, where ε is 19 + 145i along a, −62 + 105i along b and −2.0 + 141i along c."]}, "run_times": {"this_property": ["r²SCAN single point with independent-particle optics (12 atoms, 320 k-points, 160-point k-mesh for the optics, 195 bands, k·p interpolation between the k-points): 96 s on 4 vCPUs (AMD EPYC)."]}}